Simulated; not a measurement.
{"formula": "ZnO", "space_group": "P6_3mc", "property": "point defect", "of": {"defect": "interstitial Zn"}, "method": {"name": "HSE06 supercell at one k-point, with the atoms relaxed from where r²SCAN left them after a search in PBEsol, and corrected for its size, with r²SCAN's changes of energy in a larger supercell of 140 atoms", "program": "VASP 6.6.1, with our DFT code for the band gap and the permittivities, and pydefect 0.10.1 for the correction", "known_error": "This sort of defect wasn't checked systematically, but donors' levels deeper than 0.1 eV were 0.3 eV from measured ones on average, and anion vacancies' 0.5 eV; those tests had no larger supercell and no relaxation in the hybrid."}, "notes": ["Charges from +2 to 0 were calculated, in a supercell of 72 atoms whose images lie 9.7 Å apart. There, at one mean-value k-point, away from Γ, VASP relaxed five defect structures with PBEsol, and then, with r²SCAN, the best at each charge that the defect held. A relaxation stops, often at its first step in the second functional, once it is predicted to gain under 4 meV more in the first or 8 meV in the second, and that gain is counted. One that runs out of steps may have up to 50 meV left. The size correction (after Kumagai and Oba) uses a static permittivity of 8.8 to 9.7 by axis.", "Only the nearest neighbours are listed, so longer bonds may be left out.", "The remaining notes are on the crystal's structure and ground state.", "The gap of an oxide of Zn, Cd, In or tetravalent Sn in r²SCAN is often half the real one."], "caution": "Some of these results are doubtful; see the notes after them.", "structure": {"cell": {"a": 3.235, "c": 5.212}, "sites": [["Zn", "2b", "1/3", "2/3", 0], ["O", "2b", "1/3", "2/3", 0.3795]], "relaxed_in": "r²SCAN", "starting_structure": "a measured one from the Crystallography Open Database"}, "values": {"host_band_gap_eV": 2.53, "stable_charges": [2, 1, 0], "further_charges_may_be_stable": true, "transition_levels": [{"charges": "+2/+1", "above_valence_band_eV": 2.4, "below_conduction_band_eV": 0.13, "kind": "shallow donor"}, {"charges": "+1/0", "above_valence_band_eV": 2.49, "below_conduction_band_eV": 0.03, "kind": "shallow donor"}]}, "ground_state": {"method": "r²SCAN", "program": "our DFT code", "energy_above_hull_meV_per_atom": 0, "magnetic_order": "none"}, "notes_on_the_results": {"notes": ["VASP then relaxed the perfect cell and two of the defect's structures in HSE06, on the same lattice. The perfect cell's atoms hardly moved. The valence-band top is the perfect cell's highest level, moved by r²SCAN's step from its k-point to the true top, and the gap of 2.5 eV is HSE06's by our DFT code.", "With r²SCAN, VASP also relaxed the states that are stable or nearly so in a larger supercell, of 140 atoms whose images lie 12.4 Å apart, and corrected them likewise. That changed their energies by −0.14 eV at +2. HSE06 wasn't run in that cell, and its energies at those charges are given the same changes.", "As the Fermi level rises through the gap, the defect's charge goes from +2 to +1, then 0. (+2/+1) is shallow: no deeper state of its electron was found, and a hydrogen-like model with a calculated band mass of 0.2 free-electron masses binds it by roughly 0.13 eV. (+1/0) is shallow: no deeper state of its electron was found, and a hydrogen-like model with a calculated band mass of 0.2 free-electron masses binds it by roughly 0.034 eV. No negative state was found to be stable in the gap.", "Counting from the valence-band top, the study from r²SCAN's energies, in the same gap, has (+2/+1) shallow, about 0.13 eV from the conduction-band bottom by a hydrogen-like model; (+1/0) shallow, about 0.034 eV from the conduction-band bottom by a hydrogen-like model.", "At a charge of +2, it has 6 O at 2.00 to 2.40 Å and 3 Zn at 2.42 Å.", "In HSE06 some of the charge is in a band at a charge of +1, so that state is left out.", "The defect's own relaxation in HSE06 gained 0.01 eV at +2.", "No run was made at a negative charge, since the search stops where PBEsol shows no level of the defect's own for more electrons, so such a state isn't ruled out.", "These further numbers aren't settled. A state at a charge of +1 isn't counted, since some of the charge is in a band. If it is counted, then by HSE06's own states, at +2 and +1, (+2/+1) lies 0.07 eV inside the conduction band. The energy of so spread an electron depends on the cell. At its one k-point, the perfect crystal's lowest empty level lies 0.88 eV above the conduction-band bottom, and the electron gains up to 0.15 eV by exchange with itself.", "A shallow level's depth isn't the hybrid's own, since the model takes its mass and permittivity from the study in r²SCAN. HSE06 often makes so wide a gap too narrow, by a few tenths of an eV or, in the widest, by over 2 eV, so levels may lie further from one edge or both than is given, and one just inside the true gap may be missed."]}, "run_times": {"this_property": ["Our DFT code, r²SCAN single point (4 atoms, 245 k-points): 4 s on 4 vCPUs (Intel Xeon Platinum 8488C).", "Our DFT code, HSE06 single point with band energies (4 atoms, 405 k-points, bands at 1 k-point): 16 s on 16 vCPUs (AMD EPYC).", "Our DFT code, r²SCAN single point with band energies (4 atoms, 486 k-points, bands at 4 k-points): 6 s on 4 vCPUs (Intel Xeon Platinum 8488C).", "Our DFT code, r²SCAN DFPT Γ-point phonons, permittivity and Born charges with their ground state (4 atoms, 600 k-points, 600-point k-mesh for the density and further k-points of its own for the field's response): 44 s on 4 vCPUs (Intel Xeon).", "pydefect, finite-size charge corrections, 7 runs: 2 to 3 s each on 4 vCPUs, summing to 16 s.", "Its runs, timed or not, include those on the perfect crystal, and the semilocal search for the defect's structures."]}}